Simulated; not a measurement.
{"formula": "Ti8Ni3Ru", "space_group": "P4/mmm", "property": "Mössbauer parameters", "of": {"nucleus": "99Ru"}, "method": {"name": "r²SCAN", "program": "dft", "known_error": "In our tests its isomer shifts missed 11 measured ones by 0.06 mm/s on average, of a range of 1.9."}, "notes": ["The parameters are for atoms at rest. Velocities are for the γ ray of 89.4 keV. The coupling is eQVzz, for the excited level's tabulated quadrupole moment Q of +231 mb (Stone, IAEA, INDC(NDS)-0833, 2021).", "The isomer shift is against Ru metal, from the density at the nucleus by a straight line that is fitted to the measured shifts of 11 sites. Four of those are complex ions, which we calculated in salts of our own choice. We haven't compared this nucleus's calculated couplings with measured ones."], "caution": "Some of these results are doubtful; see the notes after them.", "values": {"sites": {"Ru": {"isomer_shift_mm_per_s": 0.07, "quadrupole_coupling_mm_per_s": 0.11, "Vzz_1e21_V_per_m2": 1.43, "asymmetry": 0, "Vzz_axis": "along c"}}}, "structure": {"cell": {"a": 3.021, "c": 19.228}, "sites": [["Ti", "2g", 0, 0, 0.1706], ["Ti", "2g", 0, 0, 0.3269], ["Ti", "2h", 0.5, 0.5, 0.0783], ["Ti", "2h", 0.5, 0.5, 0.4201], ["Ni", "1a", 0, 0, 0], ["Ni", "2h", 0.5, 0.5, 0.2489], ["Ru", "1b", 0, 0, 0.5]], "relaxed_in": "r²SCAN", "starting_structure": "a calculated one, made by putting other elements into a structure from the Materials Project or the Crystallography Open Database and relaxing it with the learned potential PET-OMat"}, "ground_state": {"method": "r²SCAN", "program": "dft", "energy_above_hull_meV_per_atom": 10, "magnetic_order": "none"}, "notes_on_the_results": {"notes": ["At Ru, a coarser mesh of k-points changes the quadrupole coupling by 0.01 mm/s.", "By Löwdin's projections, Ru's d orbitals hold 7.48 electrons, and dxy + dx²−y² − (dxz + dyz)/2 − dz² is +0.02, with z along the axis of Vzz. These counts move charge from anions to cations, so they compare only between sites with like neighbours, and to about 0.03 electron. A positive imbalance makes Vzz more positive, but uneven p orbitals, which aren't counted, often outweigh it."]}, "run_times": {"this_property": ["r²SCAN single point with electric field gradients (12 atoms, 1,156 k-points): 17 s on 16 vCPUs (AMD EPYC).", "r²SCAN single point with electric field gradients (12 atoms, 512 k-points): 35 s on 4 vCPUs (AMD EPYC).", "r²SCAN single point (12 atoms, 512 k-points): 43 s on 4 vCPUs (AMD EPYC).", "Together these used 9.7 vCPU-minutes."]}}